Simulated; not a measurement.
{"formula": "Ac2C2I", "space_group": "C2/c", "property": "electric field gradients and quadrupole couplings", "method": {"name": "r²SCAN+rVV10", "program": "dft", "known_error": "In our tests on 74 crystals, 83 quadrupole couplings of various elements lay typically 10% from the measured ones, and within 25% four times in five, though small ones can be far off."}, "notes": ["The gradients are for atoms at rest. Vzz is the tensor's principal value of largest size. A coupling is the size of eQVzz/h, for the isotope's tabulated quadrupole moment Q (Stone, IAEA, INDC(NDS)-0833, 2021).", "Spin–orbit coupling is left out, which can move the gradients at and beside I. In our tests it moved some heavy elements' by next to nothing, and Bi's in Bi₂Se₃ by over half.", "We haven't compared a gradient at Ac with measurement, so the known error doesn't cover it."], "caution": "Some of these results are doubtful; see the notes after them.", "structure": {"cell": {"a": 16.557, "b": 4.471, "c": 7.126, "beta": 99.49}, "sites": [["Ac", "8f", 0.1575, 0.1981, 0.1536], ["C", "8f", 0.2266, 0.3631, 0.5261], ["I", "4e", 0, 0.7032, 0.25]], "relaxed_in": "r²SCAN+rVV10", "starting_structure": "a calculated one from the Open Quantum Materials Database"}, "values": {"sites": {"Ac": {"Vzz_1e21_V_per_m2": -11.1, "asymmetry": 0.26}, "C": {"Vzz_1e21_V_per_m2": -3.72, "asymmetry": 0.57}, "I": {"Vzz_1e21_V_per_m2": 9.02, "asymmetry": 0.86, "Vzz_axis": "at 46° to its shortest bond (to Ac)", "isotope": "127I", "quadrupole_coupling_size_MHz": 150, "highest_NQR_line_MHz": 40.6}}}, "ground_state": {"method": "r²SCAN+rVV10", "program": "dft", "energy_above_hull_meV_per_atom": 0, "magnetic_order": "none"}, "notes_on_the_results": {"notes": ["By Löwdin's projections, I's p orbital along the axis of Vzz holds 1.66 electrons, and the two across it 1.74 each on average. These counts move charge from anions to cations, so they compare only between sites with like neighbours, and to about 0.03 electron. In our tests an imbalance of under 0.2 electron followed the gradient poorly.", "At Ac and C, a coarser mesh of k-points may change the gradient by up to a quarter, or by 0.04 × 10²¹ V/m² where it is small.", "Where the asymmetry is near 1, Vzz's sign and axis say little."]}, "run_times": {"this_property": ["r²SCAN+rVV10 single point with electric field gradients, 2 runs (10 atoms): 47 s (756 k-points) and 2.1 min (1,600 k-points) on 16 vCPUs (Intel Xeon).", "r²SCAN+rVV10 single point (10 atoms, 360 k-points): 29 s on 16 vCPUs (Intel Xeon).", "Together these used 54 vCPU-minutes."]}}